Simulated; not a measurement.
{"formula": "LaRhCuGaSn", "space_group": "P4/nmm", "property": "Mössbauer parameters", "of": {"nucleus": "119Sn"}, "method": {"name": "r²SCAN", "program": "dft", "known_error": "In our tests its isomer shifts missed 27 measured ones by 0.12 mm/s on average, and its splittings were typically a quarter off, and too large for tin(II)."}, "notes": ["The parameters are for atoms at rest. Velocities are for the γ ray of 23.87 keV. The splitting has the sign of eQVzz, for the excited level's tabulated quadrupole moment Q of −132 mb (Stone, IAEA, INDC(NDS)-0833, 2021).", "The isomer shift is against CaSnO₃ or SnO₂, from the density at the nucleus by a straight line that is fitted to the measured shifts of 27 sites. How well it ranks similar crystals hasn't been tested.", "Spin–orbit coupling is left out, which can move the gradients at and beside Sn. In our tests it moved some heavy elements' by next to nothing, and Bi's in Bi₂Se₃ by over half."], "structure": {"origin_choice": 2, "cell": {"a": 4.545, "c": 9.86}, "sites": [["La", "2c", 0.25, 0.25, 0.2403], ["Rh", "2c", 0.25, 0.25, 0.5939], ["Cu", "2a", 0.75, 0.25, 0], ["Ga", "2b", 0.75, 0.25, 0.5], ["Sn", "2c", 0.25, 0.25, 0.86]], "relaxed_in": "r²SCAN", "starting_structure": "a calculated one from the Open Quantum Materials Database"}, "values": {"sites": {"Sn": {"isomer_shift_mm_per_s": 1.69, "quadrupole_splitting_mm_per_s": -0.14, "Vzz_1e21_V_per_m2": 1.68, "asymmetry": 0, "Vzz_axis": "along c (towards a neighbouring Rh)"}}}, "ground_state": {"method": "r²SCAN", "program": "dft", "energy_above_hull_meV_per_atom": 15, "magnetic_order": "none"}, "notes_on_the_results": {"notes": ["By Löwdin's projections, Sn's valence shell holds 1.40 s and 3.19 p electrons, of which the p orbital along the axis of Vzz holds 1.01 electrons, and the two across it 1.09 each on average. These counts move charge from anions to cations, so they compare only between sites with like neighbours, and to about 0.03 electron. In our tests an imbalance of under 0.2 electron followed the gradient poorly. In a few test crystals an s electron was worth about +3.6 mm/s of shift, and a p electron −0.4."]}, "run_times": {"this_property": ["r²SCAN single point with electric field gradients, 2 runs (10 atoms): 14 s (968 k-points) and 22 s (1,960 k-points) on 16 vCPUs (AMD EPYC).", "r²SCAN single point (10 atoms, 432 k-points): 32 s on 4 vCPUs (AMD EPYC).", "Together these used 12 vCPU-minutes."]}}